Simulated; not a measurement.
{"formula": "CaLaCuS3", "space_group": "Pnma", "property": "Bader charges", "method": {"name": "r²SCAN, with Bader's analysis of the density", "program": "our DFT code", "known_error": "In our tests on over 100 crystals, our DFT code's and VASP's mean charges of an element differed by 0.01 e in the median, and by about 0.3 e at most, in perchlorates, where our DFT code's match a calculation with all the electrons."}, "notes": ["Sites are numbered by element in the order of the structure's list, and are given only where an element's atoms differ by 0.05 e or more.", "A Bader charge is not an oxidation state: in a salt it's usually smaller, and in an alloy it also counts how the atoms share the space.", "Our own script averages the atoms' charges, and gives any maximum of the density on a bond between two like atoms of a non-metal or metalloid to those atoms.", "The remaining notes are on the crystal's structure and ground state.", "r²SCAN puts Cu's and Ag's filled d levels too high, so such a compound's gap is typically 0.6 to 1.1 eV too narrow, and can close."], "values": {"mean_charges_e": {"Ca": 1.54, "La": 1.89, "Cu": 0.41, "S": -1.28}, "charges_of_unlike_sites_e": {"S1": -1.28, "S2": -1.24, "S3": -1.32}, "mean_basin_volumes_Å3": {"Ca": 13.7, "La": 20.4, "Cu": 13.4, "S": 26.7}}, "structure": {"cell": {"a": 11.117, "b": 4.007, "c": 11.462}, "sites": [["Ca", "4c", 0.1759, 0.25, 0.0106], ["La", "4c", 0.0128, 0.25, 0.6831], ["Cu", "4c", 0.2543, 0.25, 0.287], ["S", "4c", 0.1202, 0.25, 0.4421], ["S", "4c", 0.2807, 0.25, 0.6883], ["S", "4c", 0.4446, 0.25, 0.3673]], "relaxed_in": "r²SCAN", "starting_structure": "a calculated one from the Open Quantum Materials Database"}, "ground_state": {"method": "r²SCAN", "program": "our DFT code", "energy_above_hull_meV_per_atom": 25, "magnetic_order": "none"}, "run_times": {"this_property": ["Our DFT code, r²SCAN single point with Bader charges (24 atoms, 84 k-points): 17 s on 16 vCPUs (AMD EPYC)."]}}